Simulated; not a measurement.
{"formula": "Ba2AgAu6Sn", "space_group": "C2/m", "property": "optical response and colour of a metal", "method": {"name": "r²SCAN", "program": "dft", "known_error": "In our tests on 21 metals, its reflectance near 633 nm missed the measured one by 4 percentage points in the median, but by 19 to 28 in copper, TiN and AuAl₂, and in an earlier test by 38 in VN."}, "notes": ["The spectrum is that of independent particles, without local fields or spin–orbit coupling. The free electrons' damping isn't calculated, but taken as 0.1 eV. The transitions between bands are smeared by 0.1 eV, and their lifetimes, which would smooth peaks and dips, are left out.", "A reflectance is a flat surface's at normal incidence, and the colour is that of its mirror reflection in daylight. They and ε are means over polarisations. The film is free-standing and has that mean ε, and the sunlight is AM1.5G. The sphere is far smaller than the wavelength, and a value for a range is a mean over photon energy.", "r²SCAN puts the filled d bands of Au too high, so any transitions from them begin too low, in a true metal by some tenths of an eV.", "The lowest plasmon is taken as the first energy at which ε₁ rises through zero with an ε₂ under 2, or under 5 if that zero is sharp."], "values": {"unscreened_plasma_energy_of_free_electrons_eV": 3.08, "least_unscreened_plasma_energy_over_polarisations_eV": 2.08, "polarisation_of_plasmon_and_onset": "in the direction in which the crystal conducts best", "lowest_plasmon_eV": null, "interband_onset_eV": null, "reflectance_percent": {"450 nm": 55, "550 nm": 61, "633 nm": 63, "650 nm": 63}, "permittivity_at_633_nm": {"ε1": -8.4, "ε2": 15}, "interband_ε2": {"0.5 eV": 69, "0.75 eV": 45, "1 eV": 35, "1.25 eV": 30, "1.5 eV": 26, "2 eV": 15, "3 eV": 6.2, "5 eV": 4.7}, "plasmonic_quality_−ε1/ε2_at_633_nm": 0.55, "colour_CIELAB": {"L*": 82, "a*": -1, "b*": 6, "C*": 6}, "sunlight_absorbed_by_an_opaque_piece_percent": 38, "daylight_through_a_10_nm_film_percent": 33, "width_of_hyperbolic_range_eV": 0.0, "absorption_of_a_small_sphere_in_water_um2_per_um3": {"400 to 700 nm": 28, "700 to 1350 nm": 4.7}, "mean_interband_ε2_from_800_to_2500_nm": 39}, "structure": {"cell": {"a": 13.399, "b": 5.655, "c": 9.446, "beta": 133.07}, "sites": [["Ba", "4i", 0.2578, 0, 0.8029], ["Ag", "2a", 0, 0, 0], ["Au", "4i", 0.2456, 0, 0.3957], ["Au", "8j", 0.0099, 0.2472, 0.2609], ["Sn", "2d", 0, 0.5, 0.5]], "relaxed_in": "r²SCAN", "starting_structure": "a calculated one from the Alexandria database"}, "ground_state": {"method": "r²SCAN", "program": "dft", "energy_above_hull_meV_per_atom": 80, "magnetic_order": "none"}, "notes_on_the_results": {"notes": ["The free electrons' plasma energy is 3.08 eV (3.7 at 17° from c, 3.2 along b and 2.1 at 60° from a). The plasmon is given for light polarised in the direction in which the crystal conducts best. That polarisation's ε₁ first rises through zero at 4.14 eV, but with an ε₂ of 4.5 that is too damped to count as a plasmon. With such a loss a zero counts only if its width is under a fifth of its energy, and this one's width is more than that energy. That polarisation has no plasmon up to 20 eV.", "For light polarised in the direction in which the crystal conducts best, the ε₂ of the transitions between bands is already over 1 at 0.3 eV, the lowest energy that is looked at, so no onset is given.", "At 633 nm, by axis, ε is −16 + 13i along a, −6.3 + 16i along b and −2.9 + 17i perpendicular to the ab plane. Depending on the polarisation, the reflectance runs from 56 to 75%, a contrast of 19 points.", "The absorption of a small sphere of it in water has no strong, clear peak between 0.5 and 5 eV, but rises to 81 μm² per μm³ by 5 eV. The sphere's plasmon needs ε₁ near −3.5 and a small ε₂.", "From 3.47 eV to 5.18 eV, ε₁ is negative for one polarisation and positive for another, and that is the widest of several such stretches. But to count as hyperbolic it has to be larger in size than ε₂ in both, and no such range is 0.05 eV wide. Within that stretch it comes nearest at 4.56 eV, where ε is −0.76 + 5.9i at 65° from c and 0.42 + 4.7i at 22° from a."]}, "run_times": {"this_property": ["r²SCAN single point with independent-particle optics (10 atoms, 256 k-points, 128-point k-mesh for the optics, 166 bands, k·p interpolation between the k-points): 70 s on 16 vCPUs (Intel Xeon)."]}}